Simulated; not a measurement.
{"property": "capture of carriers at a defect's level", "host": "3C-SiC", "formula": "SiC", "space_group": "F-43m", "defect": "Ni on a site of Si", "symbol": "Ni_Si", "level": "(0/-1)", "series": ["Capture at the levels of Ni_Si in 3C-SiC", "Capture at the (0/-1) level of Ni_Si in 3C-SiC, alone and with a neighbouring defect", "Capture at the (0/-1) level of defects on a site of Si in 3C-SiC", "Capture at the (0/-1) level of Ni on a group-IV site, in several hosts"], "method": "Every value is calculated by DFT, and not measured, in our plane-wave PAW DFT code. Each is under its method's name: the screened hybrid HSE06; DD-r²SCAN, which is r²SCAN with a share of 1/ε∞ = 0.153 of unscreened exact exchange; the middle-range hybrid HISS; or plain r²SCAN, whose gap is too narrow. The cell has 216 sites, on r²SCAN's lattice, with a shifted 2×2×2 k-mesh and smooth cutoffs centred on 390 eV (HSE06 and HISS) and 480 eV (DD-r²SCAN and r²SCAN). Each charge's start came from a search of many sites, shapes and spins in r²SCAN and HSE06. HSE06 relaxed those starts. To find two states that a downhill path joins, one charge's structure is then given the other charge and relaxed. Each method relaxed both states at those spins, and followed each along the line through the minima, with closed shells kept unpolarised. Lower electronic states were searched for at both minima's structures, and not at the other points. The points take a looser SCF tolerance than the default, which moved a test's energy by under 0.2 meV. Where the carrier leaves its orbital on the defect, the difference of the two curves is extended as a straight line. Levels have Kumagai and Oba's correction (Phys. Rev. B 89, 195205), and count from that method's own band edges. The ions beyond the cell are added, as a second vibration that a point charge displaces, to the relaxation energies, Huang–Rhys factors, light, barriers and cross-sections. Cross-sections follow Alkauskas, Yan and Van de Walle (Phys. Rev. B 90, 075202), on each method's anharmonic curves. All take HSE06's electron–phonon coupling with the bands within 26 meV of the edge, uncorrected for the cell's charge, and a point charge's Sommerfeld factor at HSE06's harmonic mean mass. That analysis is by our own code. There is no spin–orbit coupling, dispersion term, vibrational entropy or narrowing of the gap by vibrations.", "lab_check": {"result": "This kind missed most of the marks that were set before it was compared with measurements. Only its levels passed. The figures are HSE06's, mostly for Si, Ge and GaN, and no gate oxide or silicon nitride was checked.", "levels": "Passed in HSE06 and DD-r²SCAN, and missed in the other two. 55 of 57 were found, and missed by 0.13 eV on average (10% of the gap), and by up to 0.67. DD-r²SCAN's missed by 0.13, HISS's by 0.18 and r²SCAN's by 0.28. Differences within a host missed by 0.14 eV, which is 90% of their mean size, though those over 0.2 eV had the right sign in 93% of pairs. The only three in oxides (Ga₂O₃ and ZnO) were all about 0.4 eV too shallow (34 to 71% of their depth). HSE06's gaps of GaN and AlN are 8% too narrow, and the other hybrids' 5 to 16% too wide. Oxides' gaps may be further off.", "relaxation_energies": "Missed. 20 were too large by 0.17 eV on average (53% of the measured mean), as an offset and not a factor, and the other hybrids' were larger still. In GaN about 0.07 eV of that comes from how the measured ones are defined. Changes within a host were good to 28%, and those over 0.1 eV had the right sign in 96% of pairs. Ten phonon energies were 37% too low, largely as they leave out the ions beyond the cell.", "light": "Missed. All 16 energies were too low, by 0.45 eV on average (17%; DD-r²SCAN's missed by 12% and HISS's by 11%) and by up to 1.3 in ZnO, though changes over 0.2 eV within a host all had the right sign. Ten widths in GaN were within 11% on average, but their order was unreliable.", "cross_sections": "Missed badly. 30 of 44 got a value. The 16 that release under three times their relaxation energy were off by a median factor of 10, and by up to 10⁵. The other 14 were off by a median factor of about 6,000, and by up to 10¹⁰ or more, nearly all too low, as were all 7 at attractive centres.", "barriers": "Missed. The cross-sections' own had a value for only 11, which missed by 0.02 eV on average, or as much as their size. Of the 16 classical barriers on the curves, 8 were under 0.1 eV, and the rest were 0.12 to 2.3 eV. So a high barrier or a small cross-section here doesn't show that the real capture is slow."}, "known_error": "A random sample, of 69 levels of 25 defects, was repeated in HSE06 in a cell about twice as large, at one k-point. In gaps over 2 eV the levels moved by 0.3% of the gap on average, the relaxation energies by 1.5% of their mean and the barriers by 5% of theirs. In narrower gaps those were 1.3%, 7% and 27%, the last mostly in a few cases. Cross-sections typically moved under twofold, but at worst by over 10⁵ (in Ge). By the later, fuller set of those repeats, about one in nine distances between the minima, and one in seven Huang–Rhys factors, moved by 10% or more. Searching 26 crossings in all coordinates changed their barriers by about 20% of their mean, and lowered 5 by over 0.1 eV. In a small cell, VASP's HSE06 repeated 172 sums of the two relaxation energies to 0.3% of their mean in the wider gaps, and to 0.5% in the narrower. In one more it ended in another electronic state, and was 55% higher. A barrier that rests on an extended curve is rough. Searching 47 defects again, with three times the random moves, found a state that was over 0.1 eV lower at 5 of their 154 stable charges (3%), all in oxides.", "definitions": "Q is the mass-weighted distance along the straight line from the higher charge's minimum (x = 0) to the lower's (x = 1). A charge's relaxation energy is its energy at the other's structure above its own minimum. Its phonon energy is from the cell's curvature along Q about that minimum, and its Huang–Rhys factor counts the phonons in its relaxation. A barrier on the curves is the least classical energy at which the two states meet, with the carrier at its band's edge. Tunnelling or a crossing off the line can make a real activation energy far lower, and a repulsive centre's field adds to it. Marcus's is (released − λ)²/4λ, for the mean relaxation energy λ, where the two are within twofold. A capture is inverted if it releases more than the final charge's relaxation energy. Light's energies are vertical ones, between the level and that band's edge. They're given where they lie in the gap and both charges keep the carrier on the defect, and don't show that it glows. A width is at half height, for a Gaussian. It takes one vibration along the line for all those in the cell, and so is narrower than they would give wherever soft and stiff ones both take part. A cross-section is for direct capture by many phonons alone, into one final structure, and is the coefficient over √(3kT/m), with the density-of-states mass. It leaves out capture through excited or hydrogen-like states, other vibrations, Auger capture and light, so a real one can be far larger. The carrier is taken to be in its band, though many oxides trap holes by themselves. A host's atom between the sites, with an empty site beside it, has sometimes just swung aside by about 1 Å, with its bonds whole. A small v is a vacancy.", "band_gap_eV": {"HSE06": 2.23, "DD-r²SCAN": 2.6, "HISS": 2.75, "r²SCAN": 1.72}, "level_above_valence_band_eV": {"HSE06": 0.93, "DD-r²SCAN": 1.06, "HISS": 1.08, "r²SCAN": 0.85}, "distance_between_the_minima_u½Å": {"HSE06": 0.65, "DD-r²SCAN": 0.64, "HISS": 0.67, "r²SCAN": 0.68}, "longest_move_of_an_atom_Å": {"HSE06": 0.04, "DD-r²SCAN": 0.04, "HISS": 0.05, "r²SCAN": 0.05}, "part_of_each_relaxation_energy_from_ions_beyond_the_cell_eV": 0.08, "states": [{"charge": 0, "net_spin_μB": 2, "structure_in_HSE06": "One Ni lies on a 4-fold site of Si, with 4 C at 1.95 to 1.97 Å.", "relaxation_energy_eV": {"HSE06": 0.26, "DD-r²SCAN": 0.26, "HISS": 0.28, "r²SCAN": 0.24}, "phonon_energy_meV": {"HSE06": 59, "DD-r²SCAN": 60, "HISS": 61, "r²SCAN": 53}, "Huang_Rhys_factor": {"HSE06": 3.7, "DD-r²SCAN": 3.7, "HISS": 4.0, "r²SCAN": 3.6}}, {"charge": -1, "net_spin_μB": 3, "structure_in_HSE06": "One Ni lies on a 4-fold site of Si, with 4 C at 1.98 Å.", "relaxation_energy_eV": {"HSE06": 0.28, "DD-r²SCAN": 0.28, "HISS": 0.29, "r²SCAN": 0.26}, "phonon_energy_meV": {"HSE06": 62, "DD-r²SCAN": 64, "HISS": 63, "r²SCAN": 57}, "Huang_Rhys_factor": {"HSE06": 3.8, "DD-r²SCAN": 3.7, "HISS": 4.0, "r²SCAN": 3.8}}], "electron_capture": {"reaction": "Ni_Si(0) + e⁻ → Ni_Si(-1)", "centre": "neutral", "energy_released_eV": {"HSE06": 1.3, "DD-r²SCAN": 1.55, "HISS": 1.67, "r²SCAN": 0.87}, "barrier_on_the_curves_eV": {"HSE06": 0.86, "DD-r²SCAN": 1.34, "HISS": 1.65, "r²SCAN": 0.3}, "Marcus's_barrier_eV": {"HSE06": 0.99, "DD-r²SCAN": 1.52, "HISS": 1.67, "r²SCAN": 0.39}, "emitted_light_eV": {"HSE06": 1.02, "DD-r²SCAN": 1.27, "HISS": 1.38, "r²SCAN": 0.61}, "its_width_at_0_K_eV": {"HSE06": 0.35, "DD-r²SCAN": 0.35, "HISS": 0.36, "r²SCAN": 0.34}, "absorbed_light_that_frees_the_carrier_eV": {"HSE06": 1.56, "DD-r²SCAN": 1.81, "HISS": 1.96, "r²SCAN": 1.11}, "doubts_on_the_cross_section": "In HSE06 the capture releases over three times its relaxation energy, where one vibration gives far too little, and other routes usually take over.", "direct_multiphonon_cross_section_at_300_K_cm²": {"HSE06": 2.2e-20, "DD-r²SCAN": 3.1e-22, "HISS": 3.9e-23, "r²SCAN": 6.4e-18}, "its_range_among_the_hybrids_in_decades": 2.8, "in_HSE06": {"coupling_eV_per_u½Å": 0.04, "coupling_taken_at": "Ni_Si(0)", "Sommerfeld_factor_at_300_K": 1.0, "coefficient_at_300_K_cm³_per_s": 4.5e-13, "cross_section_cm²": {"150 K": 1.6e-20, "450 K": 4.8e-20}, "its_activation_energy_near_300_K_eV": 0.03}}, "hole_capture": {"reaction": "Ni_Si(-1) + h⁺ → Ni_Si(0)", "centre": "attractive", "energy_released_eV": {"HSE06": 0.93, "DD-r²SCAN": 1.06, "HISS": 1.08, "r²SCAN": 0.85}, "barrier_rests_on_an_extended_curve_in": "HSE06, DD-r²SCAN, HISS and r²SCAN", "barrier_on_the_curves_eV": {"HSE06": 0.47, "DD-r²SCAN": 0.66, "HISS": 0.64, "r²SCAN": 0.46}, "Marcus's_barrier_eV": {"HSE06": 0.41, "DD-r²SCAN": 0.58, "HISS": 0.55, "r²SCAN": 0.37}, "emitted_light_eV": {"HSE06": 0.67, "DD-r²SCAN": 0.79, "HISS": 0.8, "r²SCAN": 0.62}, "its_width_at_0_K_eV": {"HSE06": 0.33, "DD-r²SCAN": 0.34, "HISS": 0.35, "r²SCAN": 0.31}, "absorbed_light_that_frees_the_carrier_eV": {"HSE06": 1.2, "DD-r²SCAN": 1.33, "HISS": 1.37, "r²SCAN": 1.11}, "doubts_on_the_cross_section": "In HSE06 the capture releases over three times its relaxation energy, where one vibration gives far too little, and other routes usually take over. An attractive centre often captures much faster through its hydrogen-like states.", "direct_multiphonon_cross_section_at_300_K_cm²": {"HSE06": 2.3e-16, "DD-r²SCAN": 3.7e-17, "HISS": 4.5e-17, "r²SCAN": 3.1e-16}, "its_range_among_the_hybrids_in_decades": 0.8, "in_HSE06": {"coupling_eV_per_u½Å": 0.039, "coupling_taken_at": "Ni_Si(0)", "Sommerfeld_factor_at_300_K": 11.0, "coefficient_at_300_K_cm³_per_s": 2e-09, "cross_section_cm²": {"150 K": 3.4e-16, "450 K": 2.5e-16}, "its_activation_energy_near_300_K_eV": 0.0}}, "agreement_between_methods": {"the_level_lies": {"in the gap's lower half": "HSE06, DD-r²SCAN, HISS and r²SCAN"}, "the_lower_barrier_on_the_curves_is": {"the hole's": "HSE06, DD-r²SCAN and HISS", "the electron's": "r²SCAN"}, "the_electron's_capture_is": {"inverted": "HSE06, DD-r²SCAN, HISS and r²SCAN"}, "the_hole's_capture_is": {"inverted": "HSE06, DD-r²SCAN, HISS and r²SCAN"}, "range_of_λ_among_the_hybrids_as_percent_of_its_mean": 7}, "atoms_in_HSE06": {"orbital_that_takes_the_carrier": "By Löwdin's projections at x = 0.5 and one k-point, which can make like atoms differ, it has 40% on C4 (mostly p), 14% on Ni1 (mostly d), 5% on C1 (mostly p) and 5% on C2 (mostly p), and 5% on the half of the atoms that is furthest from the defect.", "bonds_and_near_distances_that_change_most_Å_from_0_to_-1": ["C4–Si5 1.892 → 1.849", "C4–Si4 1.892 → 1.849", "Si6–C4 1.891 → 1.849", "Si2–C1 1.884 → 1.849", "Si1–C2 1.884 → 1.849", "Si3–C3 1.884 → 1.849"], "columns": "atom | place at x = 0, in Å from the defect's middle | move to x = 1, in Å | moments at x = 0 and 1, in μB | Bader charges likewise", "nearest_atoms": ["Ni1 | 0.00 0.00 0.00 | 0.02 0.02 0.02 | 1.33 1.72 | 0.78 0.85", "C1 | -1.10 1.18 -1.10 | -0.02 -0.01 -0.02 | 0.16 0.16 | -2.43 -2.53", "C2 | -1.10 -1.10 1.18 | -0.02 -0.02 -0.01 | 0.16 0.16 | -2.43 -2.53", "C3 | 1.17 -1.10 -1.10 | -0.01 -0.02 -0.02 | 0.16 0.16 | -2.43 -2.53", "C4 | 1.14 1.14 1.14 | 0.02 0.02 0.02 | -0.13 0.16 | -2.21 -2.53", "Si1 | -2.15 -2.15 0.02 | 0.00 0.00 0.01 | 0.01 0.03 | 2.84 2.86", "Si2 | -2.15 0.02 -2.15 | 0.00 0.01 0.00 | 0.01 0.03 | 2.84 2.86", "Si3 | 0.02 -2.15 -2.15 | 0.01 0.00 0.00 | 0.01 0.03 | 2.84 2.86", "Si4 | 2.20 2.20 -0.01 | -0.01 -0.01 0.04 | 0.00 0.03 | 2.85 2.86", "Si5 | 2.20 -0.01 2.20 | -0.01 0.04 -0.01 | 0.00 0.03 | 2.85 2.86", "Si6 | -0.01 2.20 2.20 | 0.04 -0.01 -0.01 | 0.00 0.03 | 2.85 2.86"]}, "curves_in_HSE06": {"columns": "x | Q in u½Å | the cell's energy in eV above its own minimum, of Ni_Si(0) | of Ni_Si(-1). Brackets mark a point that the curve leaves out, as one charge's electrons are changing their state there or before it, and a dash one that wasn't obtained.", "points": ["-3.91 | -2.56 | 2.591 | 4.295", "-2.85 | -1.86 | 1.393 | 2.709", "-1.85 | -1.21 | 0.595 | 1.521", "-0.88 | -0.58 | 0.138 | 0.682", "0.00 | 0.00 | 0.000 | 0.196", "0.25 | 0.16 | 0.011 | 0.111", "0.50 | 0.33 | 0.045 | 0.050", "0.75 | 0.49 | 0.101 | 0.012", "1.00 | 0.65 | 0.180 | 0.000", "1.84 | 1.20 | (0.478) | 0.144", "2.71 | 1.77 | – | 0.607", "3.58 | 2.34 | – | 1.408", "4.47 | 2.93 | – | 2.610"]}, "repeats": {"HSE06_in_90_sites_at_one_k_point": {"level_above_valence_band_eV": 0.96, "distance_u½Å": 0.64, "relaxation_energies_eV": [0.26, 0.28], "barriers_eV": {"electron": 0.77}, "sum_of_that_cell's_own_two_relaxation_energies_at_those_structures_eV": {"HSE06 in our DFT code": 0.327, "HSE06 in VASP 6.6.1, at 600 eV": 0.303, "the RPA on HSE06's orbitals, in our DFT code, for which one k-point is rough, above all in a narrow gap": 0.36}}, "HSE06_in_512_sites_at_one_k_point": {"level_above_valence_band_eV": 0.93, "distance_u½Å": 0.7, "relaxation_energies_eV": [0.26, 0.28], "barriers_eV": {"electron": 0.85}, "cross_sections_at_300_K_cm²": {"electron": 7.6e-21, "hole": 1.2e-16}}}, "host_crystal": {"primitive_cell_Å": ["2.1783 -2.1783 0.0000", "-2.1783 0.0000 -2.1783", "2.1783 2.1783 0.0000"], "supercell_matrix": [[-3, 0, 3], [-3, 0, -3], [-3, -6, -3]], "nearest_image_Å": 13.1, "means_over_directions_in_r²SCAN": {"optical_permittivity": 6.55, "static_permittivity": 9.86, "mean_longitudinal_optical_phonon_meV": 121}, "masses_of_one_band_and_valley_in_HSE06": {"electron": {"density_of_states": 0.32, "harmonic_mean": 0.28}, "hole": {"density_of_states": 1.7, "harmonic_mean": 0.46}}}, "run_times": ["HSE06 relaxation and search for lower electronic states in our DFT code, 3 runs (216 atoms): 30 to 82 s each on one H200.", "HSE06 in our DFT code: both charges' relaxations, the points of both curves, and the searches for lower electronic states, 3 runs (90 to 512 atoms): 92 to 697 s each on one H200.", "HSE06 relaxation of the perfect supercell, and band edges in the primitive cell, in our DFT code, 3 runs (90 to 512 atoms): 11 to 16 s each on one H200.", "HSE06 electron–phonon couplings with the band edges in our DFT code, 2 runs (216 to 512 atoms): 102 to 521 s each on one H200.", "DD-r²SCAN in our DFT code: both charges' relaxations, the points of both curves, and the searches for lower electronic states (216 atoms): 740 s on one H200.", "DD-r²SCAN relaxation of the perfect supercell, and band edges in the primitive cell, in our DFT code (216 atoms): 14 s on one H200.", "HISS in our DFT code: both charges' relaxations, the points of both curves, and the searches for lower electronic states (216 atoms): 460 s on one H200.", "HISS relaxation of the perfect supercell, and band edges in the primitive cell, in our DFT code (216 atoms): 27 s on one H200.", "r²SCAN in our DFT code: both charges' relaxations, the points of both curves, and the searches for lower electronic states (216 atoms): 1,930 s on 32 vCPUs (Intel Xeon).", "r²SCAN relaxation of the perfect supercell, and band edges in the primitive cell, in our DFT code (216 atoms): 96 s on 32 vCPUs (Intel Xeon).", "two points in the RPA on HSE06's orbitals in our DFT code, in the small cell, 2 runs (90 atoms): 149 to 154 s each on one H200."]}